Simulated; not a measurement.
{"formula": "C2H6MnO6P2", "space_group": "P-1", "property": "band gap", "method": {"name": "HSE06, without phonons or spin–orbit coupling", "program": "dft", "known_error": "We have no test on such salts of divalent manganese, and in our tests on ten ionic halides without moments, to which it gave 4 to 6 eV, HSE06 was 1.1 to 2.6 eV narrower than the measured band gap."}, "notes": ["The least direct gap is taken within one spin.", "HSE06's band edges were sought on its k-mesh, at points where the ground state's bands lie at or near their edges, and where its own levels pointed to a narrower gap. So a place that symmetry doesn't fix is usually taken from those bands, and is only rough.", "Excitations within a partly filled d shell can absorb light far below this gap.", "Coordinates of k are in the reciprocal axes of the conventional cell.", "The remaining notes are on the crystal's structure and ground state.", "r²SCAN+rVV10 can choose the wrong magnetic order, or give one to a crystal that really has none."], "caution": "The crystal's structure or ground state is in some doubt; see the notes after the results.", "structure": {"cell": {"a": 5.456, "b": 7.652, "c": 8.038, "alpha": 83.28, "beta": 75.62, "gamma": 80.56}, "sites": [["Mn", "2i", 0.2024, 0.2969, 0.4927], ["H", "2i", 0.0278, 0.8511, 0.7262], ["H", "2i", 0.1822, 0.3319, 0.9415], ["H", "2i", 0.2572, 0.4998, 0.0473], ["H", "2i", 0.2164, 0.9824, 0.0215], ["H", "2i", 0.2905, 0.6396, 0.3231], ["H", "2i", 0.4647, 0.8053, -0.0035], ["C", "2i", 0.1426, 0.4737, 0.9612], ["C", "2i", 0.4061, 0.9367, 0.0457], ["P", "2i", 0.2437, 0.588, 0.7525], ["P", "2i", 0.3664, 0.9111, 0.2758], ["O", "2i", 0.0916, 0.537, 0.6347], ["O", "2i", 0.1756, 0.7924, 0.7757], ["O", "2i", 0.1836, 0.7603, 0.333], ["O", "2i", 0.2145, 0.0809, 0.3486], ["O", "2i", 0.3854, 0.1563, 0.6745], ["O", "2i", 0.4667, 0.4503, 0.3085]], "relaxed_in": "r²SCAN+rVV10", "starting_structure": "a measured one from the Crystallography Open Database"}, "values": {"band_gap_eV": 5.64, "gap_type": "indirect", "valence_top_at": "near k = (0.37, −0.13, 0.61)", "conduction_bottom_at": "Γ", "least_direct_gap_eV": 5.86, "least_direct_gap_at": "Γ"}, "ground_state": {"method": "r²SCAN+rVV10", "program": "dft", "energy_above_hull_meV_per_atom": 34, "band_gap_eV": 3.79, "magnetic_order": "ferromagnetic", "kind_of_order_is_decided_in_this_method": false}, "notes_on_the_results": {"notes": ["Both edges belong to the majority spin.", "The remaining notes are on the crystal's structure and ground state.", "The magnetic order is undecided, since the lowest states are too close to rank with confidence.", "The gap depends on the order: in r²SCAN+rVV10 and on the same k-points, another state, with opposed spins and no net moment, has a gap that is 0.14 eV wider."]}, "run_times": {"this_property": ["HSE06 single point with band energies (34 atoms, 18 k-points, bands at 8 k-points, spin-polarised): 58 s on 16 vCPUs (AMD EPYC)."]}}